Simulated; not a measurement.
{"formula": "CsCd2MnBr8", "space_group": "P-1", "property": "magnetic ground state among collinear orders", "method": {"name": "r²SCAN+U+rVV10 (U = 1.7 eV on Mn)", "program": "dft", "known_error": "On oxides and halides with a U in our tests, it told rightly whether a magnet has a net moment or is an antiferromagnet in 158 of 184, missed measured ordered moments by 0.3 μB on average, and gave an order to 10 of 11 that really have none. Its competing phases and elements may have used any of our builds. Put on one zero, their energies agreed within 0.13 meV per atom in nine of ten, but about one magnetic run in fifty ended in another state."}, "notes": ["The moments are spins alone, and a site's is that within a sphere whose radius is about 0.4 of its atom's shortest bond.", "A label such as Br1 counts that element's sites, in the structure's order.", "In our tests on five chlorides and bromides, the gap in r²SCAN with a U was up to 1.5 eV too narrow."], "caution": "Some of these results are doubtful; see the notes after them.", "values": {"magnetic_order": "antiferromagnetic", "kind_of_order_is_decided_in_this_method": false, "net_moment_μB_per_formula_unit": 0.0, "site_moments_μB": {"Mn": [4.04, -4.04], "Br1": [0.08, -0.08], "Br2": [0.03, -0.03], "Br3": [0.06, -0.06]}, "list_of_orders": [{"order": "the ground state's order (spins opposed in all of the Mn–Mn pairs at 6.65 Å, none at 6.97 Å and none at 9.48 Å)", "energy_meV_per_magnetic_atom": -0.6}, {"order": "spins opposed in all of the Mn–Mn pairs at 6.65 Å, none at 6.97 Å and all at 9.48 Å", "energy_meV_per_magnetic_atom": -0.5}, {"order": "parallel spins", "energy_meV_per_magnetic_atom": 0}, {"order": "spins opposed in none of the Mn–Mn pairs at 6.65 Å, none at 6.97 Å and all at 9.48 Å", "energy_meV_per_magnetic_atom": 0.7}]}, "structure": {"cell": {"a": 7.258, "b": 6.646, "c": 9.478, "alpha": 74.44, "beta": 82.74, "gamma": 60}, "sites": [["Cs", "1a", 0, 0, 0], ["Cd", "2i", 0.4571, 0.2903, 0.3368], ["Mn", "1b", 0, 0, 0.5], ["Br", "2i", 0.1707, 0.6731, 0.72], ["Br", "2i", 0.2285, 0.1937, 0.5651], ["Br", "2i", 0.2998, 0.7684, 0.344], ["Br", "2i", 0.344, 0.3163, 0.0855]], "relaxed_in": "r²SCAN+U+rVV10 (U = 1.7 eV on Mn)", "starting_structure": "a calculated one from the Alexandria database"}, "ground_state": {"method": "r²SCAN+U+rVV10", "program": "dft", "energy_above_hull_meV_per_atom": 93}, "notes_on_the_results": {"notes": ["By their coarse meshes of k-points, the list's energies can be several meV off.", "The crystal's relaxation moved far from the starting structure.", "The magnetic order is undecided, since the lowest states are too close to rank with confidence. One of them has a net moment of 4.0 μB per formula unit, and the values are for another. Spins are opposed in all of the Mn–Mn pairs at 6.65 Å and in none at 6.97 Å. The spins form alternating (110) layers, 5.8 Å apart. With its spins parallel, the net moment is 4.00 μB per formula unit, which counts the spin outside the spheres too.", "This is the lowest state found from 12 collinear starts. The list's distances and energies, per Mn, are from rougher runs with fewer k-points, on the structure relaxed from parallel spins. With the full k-points, and relaxed only where that promised a gain, this state lies 0.6 meV per Mn below parallel spins. Relaxing this order promised next to no gain, so its structure is the one to which the parallel start relaxed. The list leaves out further states, from +2.3 up.", "The electrons with a U may settle in several states, and this is the lowest that a search found in this cell."]}}